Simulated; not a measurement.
{"formula": "Ba2GeTe2F2", "space_group": "P-4m2", "property": "relaxed structure and formation energy", "method": {"name": "r²SCAN+rVV10", "program": "dft"}, "notes": ["A learned potential took the relaxation's first steps, and DFT finished it. No distortion of lower symmetry was looked for, except any that an order of spins or orbitals brings, so the crystal may be unstable against one.", "The values with spin–orbit coupling rest on a further run, with no atom moved. All the others leave it out.", "The hull is built from a list of measured and predicted phases of these elements, in the same method. Most of those were relaxed by a learned potential and then loosely by DFT, which in a few left the potential's cell as it was.", "A label such as F1 counts that element's sites, in the structure's order.", "Our list of phases has no other structure of this formula, so none was compared.", "Without spin–orbit coupling, a narrow gap in r²SCAN+rVV10 of a compound of Sb, Te, Hg or Tl can be too wide as well as too narrow.", "With spin–orbit coupling a gap in r²SCAN+rVV10 is usually too narrow, so it needn't be nearer the real one than the gap without."], "caution": "Some of these results are doubtful; see the notes after them.", "values": {"formation_energy_eV_per_atom": -2.359, "energy_above_hull_meV_per_atom": 97, "cohesive_energy_eV_per_atom": 4.54, "band_gap_eV": 0.79, "gap_is_direct": false, "least_direct_gap_eV": 1.33, "density_g_per_cm3": 5.28, "volume_Å3_per_atom": 28.8, "magnetic_order": "none", "formation_energy_with_spin_orbit_eV_per_atom": -2.356, "band_gap_with_spin_orbit_eV": 0.64, "least_direct_gap_with_spin_orbit_eV": 1.29, "dimensions_of_bonding": 3, "is_polar": false, "nearest_neighbours_Å": {"Ba–F": 2.65, "Ge–Te": 2.91}, "neighbours": {"Ba": "4 F at 2.65 Å and 4 Te at 3.62 Å [BaF₄Te₄ square antiprism]", "Ge": "4 Te at 2.91 Å [GeTe₄ tetrahedron, angles 101 to 114°]", "Te": "2 Ge at 2.91 Å (101° apart) and 4 Ba at 3.62 Å", "F1": "4 Ba at 2.65 Å", "F2": "4 Ba at 2.65 Å"}, "lowest_mixture_of_other_formulas": [{"formula": "Ba2Ge2Te5", "space_group": "Pna2_1", "share_of_atoms": 0.429, "formation_energy_eV_per_atom": -1.027, "structure_is_from": "the Materials Project"}, {"formula": "BaF2", "space_group": "Fm-3m", "share_of_atoms": 0.286, "formation_energy_eV_per_atom": -4.222, "structure_is_from": "the Materials Project"}, {"formula": "Ba2TeF2", "space_group": "I4/mmm", "share_of_atoms": 0.238, "formation_energy_eV_per_atom": -3.399, "structure_is_from": "Alexandria"}, {"formula": "Ge", "share_of_atoms": 0.048}], "energy_above_that_mixture_meV_per_atom": 97}, "structure": {"cell": {"a": 4.481, "c": 10.038}, "sites": [["Ba", "2g", 0, 0.5, 0.3584], ["Ge", "1a", 0, 0, 0], ["Te", "2g", 0, 0.5, 0.8158], ["F", "1c", 0.5, 0.5, 0.5], ["F", "1d", 0, 0, 0.5]], "relaxed_in": "r²SCAN+rVV10", "before_relaxation": {"source": "a calculated one from the Open Quantum Materials Database", "space_group": "P-4m2", "cell": {"a": 4.472, "c": 10.186}, "sites": [["Ba", "2g", 0, 0.5, 0.3555], ["Ge", "1a", 0, 0, 0], ["Te", "2g", 0, 0.5, 0.8184], ["F", "1c", 0.5, 0.5, 0.5], ["F", "1d", 0, 0, 0.5]]}}, "notes_on_the_results": {"notes": ["In a separate calculation of its elastic constants at 0 K, a strain lowered the structure's energy, so it came out mechanically unstable. These values are for it undistorted.", "Through its 4 Te and 4 F, Ba shares faces with 4 Ba, edges with 4 Ba and 2 Ge, and corners with 4 Ba and 4 Ge. Through its 4 Te, Ge shares edges with 4 Ba, and corners with 8 Ba and 4 Ge (Ge–Te–Ge 101°).", "The formation energy is relative to bcc Ba, diamond Ge, trigonal Te and F₂ molecules.", "No moments survive from a start with parallel spins.", "The band gap is indirect, from a point near k = (0.19, 0.19, 0) to Z. The least direct gap lies at Z. Here k is in the reciprocal axes of the conventional cell."], "on_the_method": {"known_error": "On compounds with a large volume per atom in our tests, it missed measured formation enthalpies by 0.06 eV per atom and volumes by 1.7% on average. Its competing phases and elements may have used any of our builds. Put on one zero, their energies agreed within 0.13 meV per atom in nine of ten, but about one magnetic run in fifty ended in another state."}}, "run_times": {"relaxation_and_ground_state": ["The learned potential PET-MAD, first guess at the structure, which DFT may not use (7 atoms): 13 s on 4 vCPUs (AMD EPYC).", "r²SCAN+rVV10 single point, 3 runs (7 atoms): from 5 s (64 k-points) to 8 s (196 k-points) on 4 vCPUs (AMD EPYC), summing to 20 s.", "r²SCAN+rVV10 relaxation (7 atoms, 100 k-points, 5 steps): 9 s on 4 vCPUs (AMD EPYC).", "r²SCAN+rVV10 single point with band energies, 2 runs (7 atoms, 100 k-points): 7 s (bands at 10 k-points) and 13 s (bands at 73 k-points) on 4 vCPUs (AMD EPYC).", "r²SCAN+rVV10+SOC single point with band energies, 2 runs (7 atoms, 64 k-points): 10 s (bands at 11 k-points) and 13 s (with a search for the band edges over many further k-points) on 16 vCPUs (AMD EPYC).", "Together these used 10 vCPU-minutes."]}}